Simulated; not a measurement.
{"formula": "LaRhIn", "space_group": "P2_1/m", "property": "Bader charges", "method": {"name": "r²SCAN, with Bader's analysis of the density", "program": "our DFT code", "known_error": "In our tests on over 100 crystals, our DFT code's and VASP's mean charges of an element differed by 0.01 e in the median, and by about 0.3 e at most, in perchlorates, where our DFT code's match a calculation with all the electrons."}, "notes": ["Sites are numbered by element in the order of the structure's list, and are given only where an element's atoms differ by 0.05 e or more.", "A Bader charge is not an oxidation state: in a salt it's usually smaller, and in an alloy it also counts how the atoms share the space.", "Our own script averages the atoms' charges, and gives any maximum of the density on a bond between two like atoms of a non-metal or metalloid to those atoms.", "Electrons between the atoms, as in an electride, count as an atom's unless the density has a maximum there."], "caution": "The crystal's structure or ground state is in some doubt; see the notes after the results.", "structure": {"cell": {"a": 7.751, "b": 4.211, "c": 12.807, "beta": 90.69}, "sites": [["La", "2e", 0.0466, 0.25, 0.1251], ["La", "2e", 0.1658, 0.25, 0.4194], ["La", "2e", 0.557, 0.25, 0.2133], ["Rh", "2e", 0.2531, 0.25, 0.9191], ["Rh", "2e", 0.7387, 0.25, 0.4113], ["Rh", "2e", 0.7564, 0.25, 0.7456], ["In", "2e", 0.1189, 0.25, 0.7028], ["In", "2e", 0.5023, 0.25, 0.5854], ["In", "2e", 0.6365, 0.25, 0.9558]], "relaxed_in": "r²SCAN", "starting_structure": "a calculated one from the Alexandria database"}, "values": {"mean_charges_e": {"La": 1.38, "Rh": -1.32, "In": -0.06}, "charges_of_unlike_sites_e": {"Rh1": -1.33, "Rh2": -1.25, "Rh3": -1.37, "In1": -0.14, "In2": -0.01, "In3": -0.04}, "mean_basin_volumes_Å3": {"La": 22.5, "Rh": 24.9, "In": 22.3}}, "ground_state": {"method": "r²SCAN", "program": "our DFT code", "energy_above_hull_meV_per_atom": 8, "magnetic_order": "none"}, "notes_on_the_results": {"notes": ["The remaining notes are on the crystal's structure and ground state.", "The crystal lies 8 meV per atom above another structure of this formula, one built by analogy with a form of LuRhIn, in space group Pnma."]}, "run_times": {"this_property": ["Our DFT code, r²SCAN single point with Bader charges (18 atoms, 210 k-points): 19 s on 16 vCPUs (AMD EPYC)."]}}